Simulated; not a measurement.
{"formula": "La2CuGa3", "space_group": "Pmm2", "property": "electric field gradients and quadrupole couplings", "method": {"name": "r²SCAN", "program": "dft", "known_error": "In our tests on 74 crystals, 83 quadrupole couplings of various elements lay typically 10% from the measured ones, and within 25% four times in five, though small ones can be far off."}, "notes": ["The gradients are for atoms at rest. Vzz is the tensor's principal value of largest size. A coupling is the size of eQVzz/h, for the isotope's tabulated quadrupole moment Q (Stone, IAEA, INDC(NDS)-0833, 2021). A site's number counts its element's sites in the structure's order."], "structure": {"cell": {"a": 4.401, "b": 4.246, "c": 7.515}, "sites": [["La", "1a", 0, 0, 0], ["La", "1b", 0, 0.5, 0.5025], ["Cu", "1c", 0.5, 0, 0.3354], ["Ga", "1c", 0.5, 0, 0.6612], ["Ga", "1d", 0.5, 0.5, 0.1734], ["Ga", "1d", 0.5, 0.5, 0.8385]], "relaxed_in": "r²SCAN", "starting_structure": "a guess, made by putting other elements into another crystal's structure, and relaxing or resizing it with learned potentials"}, "values": {"sites": {"La1": {"Vzz_1e21_V_per_m2": 3.92, "asymmetry": 0.45, "isotope": "139La", "quadrupole_coupling_size_MHz": 19.5, "highest_NQR_line_MHz": 4.1}, "La2": {"Vzz_1e21_V_per_m2": 5.73, "asymmetry": 0.41, "isotope": "139La", "quadrupole_coupling_size_MHz": 28.5, "highest_NQR_line_MHz": 6.01}, "Cu": {"Vzz_1e21_V_per_m2": 6.3, "asymmetry": 0.37, "Vzz_axis": "along a", "isotope": "63Cu", "quadrupole_coupling_size_MHz": 33.5, "highest_NQR_line_MHz": 17.1}, "Ga1": {"Vzz_1e21_V_per_m2": -1.79, "asymmetry": 0.25, "isotope": "69Ga", "quadrupole_coupling_size_MHz": 7.41, "highest_NQR_line_MHz": 3.74}, "Ga2": {"Vzz_1e21_V_per_m2": 1.44, "asymmetry": 0.35, "isotope": "69Ga", "quadrupole_coupling_size_MHz": 5.94, "highest_NQR_line_MHz": 3.03}, "Ga3": {"Vzz_1e21_V_per_m2": 0.07, "asymmetry": 0.33, "isotope": "69Ga", "quadrupole_coupling_size_MHz": 0.288, "highest_NQR_line_MHz": 0.147}}}, "ground_state": {"method": "r²SCAN", "program": "dft", "energy_above_hull_meV_per_atom": 29, "magnetic_order": "none"}, "notes_on_the_results": {"notes": ["By Löwdin's projections, Cu's d orbitals hold 9.70 electrons, and dxy + dx²−y² − (dxz + dyz)/2 − dz² is −0.03, with z along the axis of Vzz. These counts move charge from anions to cations, so they compare only between sites with like neighbours, and to about 0.03 electron. A positive imbalance makes Vzz more positive, but uneven p orbitals, which aren't counted, often outweigh it.", "At La1, La2, Ga1, Ga2 and Ga3, a coarser mesh of k-points may change the gradient by up to a quarter, or by 0.04 × 10²¹ V/m² where it is small."]}, "run_times": {"this_property": ["r²SCAN single point with electric field gradients (6 atoms, 2,880 k-points): 33 s on 16 vCPUs (AMD EPYC).", "r²SCAN single point with electric field gradients (6 atoms, 1,320 k-points): 59 s on 4 vCPUs (AMD EPYC).", "r²SCAN single point (6 atoms, 630 k-points): 40 s on 4 vCPUs (AMD EPYC).", "Together these used 15 vCPU-minutes."]}}